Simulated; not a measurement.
{"material": "amorphous SiO₂/largely crystalline HfO₂ with an oxide layer of U, at 10.9×10¹⁴ cations/cm²", "family": "thinner and thicker dipole layers between amorphous silica and largely crystalline hafnia", "design": {"dopant": "U", "codopant": null, "share": 50, "cations": 12}, "added_cations_1e14_per_cm2": {"U": 10.88}, "method": "Learned potentials made this structure. NEP89 quenched the two films, and PET-MAD relaxed them, and then, with every mass set to 25 u, melted the middle of the stack at 5000 K, held it at 3200 K for 4.5 ps, cooled it to 1400 K in 9 ps and then to 100 K, and relaxed it. r²SCAN at 500 eV (PAW, Γ point, dipole correction) then relaxed it for up to 12 steps, towards 0.12 eV/Å. Atoms tagged 0 stayed where the potentials put them, and those tagged 2 moved as one body. The undoped stacks' and crystalline oxides' values were calculated beforehand in the DFT code, with the same PAW files. A threshold shift is the vacuum step of a blank, which is the same stack with a layer of HfO₂, less this stack's. The blank's layer has as many cations as this one. What HSE06 adds to the blank is taken from a blank with eight. No cell was tested for whether bonds still join the silica to the hafnia.", "check_against_measurements": "At this dose the method failed its check. With La, Al and Y, mean shifts from the blank were 0.37 V off, where predicting no shift gives 0.29, though the three came out in the measured order. From the stack with no layer, which wasn't the check's zero, they were 0.20 V off. The measured values were interpolated or scaled from other doses, and the other elements and quantities are unchecked at this one. No measured shift was compared for U.", "limits": "There is no silicon channel, gate metal or fixed charge, and the layer was put at the interface by hand. The potentials have no explicit long-range electrostatics. PET-MAD's energies favour large dipoles more than r²SCAN's do, so it probably exaggerates differences between layers. The slab's free faces can set its gap. The melt's height is fixed by an assumed volume for each oxide, which the added thickness mostly repeats.", "note": "This is one small glass. Its step scatters from glass to glass by 0.6 to 1.2 V, depending on the layer, so only the mean of many is a prediction. A state's shares are as the DFT code divides it among the atoms, and another division would give other shares.", "zero_of_the_shifts": "The blank only adds HfO₂ to HfO₂, which should shift nothing, yet its vacuum step lies 0.41 ± 0.05 V from that of the stack with no layer, for an unknown cause. So the zero of these shifts is unsure by about that much, and those from the blank were mostly more negative than the measured ones. This layer's mean shift is negative from the blank and positive from the stack with no layer, so the calculation doesn't show which way it moves a threshold.", "threshold_shift_of_all_cells_V": {"mean": -0.301, "standard_error": 0.068, "cells": 117, "mean_from_the_stack_with_no_layer": 0.096}, "r2SCAN": {"vacuum_step_hafnia_less_silica_eV": -1.611, "slab_gap_eV": 1.583, "highest_filled_state_shares": {"Si": 0.0, "O": 0.92, "Hf": 0.05, "U": 0.02}, "lowest_empty_state_shares": {"Si": 0.0, "O": 0.1, "Hf": 0.0, "U": 0.9}, "threshold_shift_V": -0.318, "largest_force_left_eV_per_angstrom": 0.66, "dopants": {"U": {"effective_coordination_number": 4.03, "oxygen_bond_angstrom": 1.971, "share_of_its_oxygens_on_Si": 0.15, "share_of_its_oxygens_on_Hf": 0.45}}, "Si_O_Si_bridges": 43, "oxygens_on_one_Si": 10, "O_O_bonds": 0}, "structure_from_the_learned_potentials": {"cell_angstrom": [10.5, 10.5, 33.0], "elements": "Si Si O O Si O O Si O Si Si Si O O O O Si Si O O O O Si O O O O O Si O Si O O O O O Si O Si O Si O O O O O O O O O Si O Si Si Si Si O Si O O O O O Si Si O O O O O O Si O Hf O Hf O O O O O O O O O Hf O Hf Hf O O O O O O Hf Hf O Hf Hf O O O O O O Hf Hf O Hf Hf Hf O O Hf O Hf O O Hf O Hf O O Hf Hf O Hf O O O O O O Hf O O O O Hf O Hf O O O O U O U O O O O U O O U U O O O O O O O O U U U O U O O O O O O U O O O O O O O U O O O O U O", "tags": "011000010001101000101101010110100101011010111000000101110001111011010101222121111121211212211212111121122221112122212222222212112221112211221111111111111111111111111111111111111111111111111111", "positions_angstrom": [[4.136, 7.156, 6.525], [8.636, 9.477, 13.294], [7.465, 2.683, 11.208], [8.192, 3.64, 8.844], [0.783, 10.255, 6.177], [3.46, 0.611, 9.21], [5.888, 6.121, 8.744], [2.754, 6.614, 10.949], [10.328, 5.417, 8.122], [1.398, 2.364, 6.671], [1.23, 7.497, 6.096], [4.508, 6.627, 14.575], [8.27, 0.484, 13.721], [1.045, 3.868, 6.247], [2.496, 2.819, 10.102], [9.166, 0.664, 9.042], [3.33, 0.616, 7.602], [4.938, 7.411, 9.141], [2.291, 7.28, 12.322], [4.761, 0.127, 7.063], [3.084, 4.322, 19.033], [8.999, 9.342, 11.679], [5.347, 4.935, 7.722], [3.188, 0.947, 11.848], [4.253, 4.158, 8.631], [5.989, 4.052, 13.129], [7.31, 9.97, 7.278], [1.432, 6.565, 9.986], [8.893, 7.834, 11.073], [4.71, 5.647, 6.406], [8.601, 3.482, 10.403], [0.608, 2.029, 8.052], [0.932, 1.259, 5.542], [1.065, 0.638, 10.258], [3.703, 7.352, 8.084], [3.294, 5.087, 11.022], [5.804, 9.42, 7.347], [4.952, 3.044, 10.9], [6.952, 1.232, 14.274], [8.168, 1.87, 6.897], [10.474, 1.509, 9.457], [9.794, 10.191, 6.774], [9.865, 8.88, 14.127], [5.977, 1.516, 12.894], [9.413, 5.876, 21.7], [0.265, 6.257, 5.653], [1.03, 7.616, 7.726], [5.348, 8.243, 6.279], [2.071, 10.156, 7.196], [5.714, 8.797, 8.85], [7.937, 3.423, 7.27], [10.011, 2.705, 10.426], [8.584, 0.428, 7.521], [2.576, 1.221, 10.414], [3.756, 3.825, 10.148], [9.013, 5.544, 12.68], [6.418, 3.913, 7.093], [10.377, 4.962, 6.56], [2.784, 7.264, 5.669], [4.12, 7.421, 10.518], [9.498, 7.56, 9.591], [5.219, 6.938, 13.138], [7.277, 8.608, 13.558], [0.256, 6.779, 8.891], [6.091, 2.917, 12.023], [9.742, 6.932, 12.172], [2.973, 2.084, 6.972], [8.792, 4.854, 11.22], [0.846, 8.879, 5.326], [7.297, 7.399, 11.25], [8.918, 4.305, 6.315], [6.761, 7.271, 12.814], [3.583, 0.165, 27.61], [10.203, 7.163, 26.146], [6.069, 1.914, 25.846], [8.577, 5.431, 23.578], [6.066, 5.413, 25.853], [4.431, 7.245, 23.88], [4.756, 0.24, 24.038], [9.816, 3.645, 24.035], [6.574, 7.869, 19.453], [8.73, 9.52, 19.571], [0.817, 8.912, 25.854], [7.616, 6.01, 13.411], [0.815, 5.414, 25.859], [8.496, 1.138, 19.879], [6.958, 5.619, 21.256], [2.29, 1.914, 27.238], [8.136, 8.982, 23.545], [8.831, 3.662, 27.615], [8.792, 1.919, 25.65], [10.119, 6.868, 24.032], [10.006, 0.198, 24.029], [3.545, 1.92, 25.654], [7.423, 0.333, 23.718], [10.202, 3.663, 26.143], [0.534, 10.255, 22.36], [4.844, 9.752, 18.396], [6.281, 4.278, 15.122], [8.663, 1.905, 23.542], [6.067, 8.912, 25.851], [0.815, 3.168, 20.083], [1.953, 5.637, 23.144], [3.543, 8.911, 25.657], [3.581, 3.663, 27.612], [8.789, 5.412, 25.658], [2.289, 5.412, 27.243], [3.48, 9.022, 23.405], [2.215, 0.235, 23.534], [0.67, 6.799, 22.295], [2.288, 8.912, 27.241], [5.514, 9.343, 20.374], [8.831, 0.166, 27.605], [8.83, 7.163, 27.616], [7.538, 8.912, 27.239], [4.348, 5.004, 21.568], [10.206, 0.164, 26.138], [6.39, 3.662, 27.664], [3.54, 5.412, 25.656], [7.54, 1.914, 27.235], [3.58, 7.162, 27.611], [4.955, 0.164, 26.14], [6.392, 0.165, 27.664], [1.14, 3.662, 27.67], [3.799, 5.376, 23.484], [7.538, 5.412, 27.241], [4.659, 9.455, 12.969], [9.907, 4.705, 19.844], [1.142, 0.164, 27.664], [1.14, 7.165, 27.674], [6.39, 7.164, 27.667], [9.83, 6.667, 16.497], [4.738, 3.656, 24.039], [8.45, 3.234, 20.273], [4.952, 3.663, 26.139], [8.792, 8.909, 25.656], [7.489, 7.086, 23.784], [3.883, 5.103, 14.549], [0.818, 1.915, 25.851], [4.952, 7.161, 26.14], [3.889, 1.617, 19.174], [8.297, 7.776, 20.528], [3.936, 7.515, 20.505], [6.986, 8.79, 21.769], [5.821, 0.449, 15.114], [8.61, 6.241, 19.182], [2.866, 3.661, 15.815], [5.859, 3.323, 19.303], [3.755, 1.752, 23.281], [3.443, 0.046, 16.062], [9.403, 10.285, 16.472], [5.533, 5.693, 18.431], [1.822, 10.272, 18.285], [4.021, 0.422, 13.708], [2.14, 2.336, 17.261], [3.333, 2.139, 14.381], [6.942, 6.612, 17.631], [6.32, 3.875, 21.255], [4.202, 9.835, 21.776], [10.191, 4.342, 17.935], [7.726, 4.947, 16.368], [3.519, 7.807, 15.056], [1.933, 9.828, 13.683], [0.658, 3.397, 15.405], [1.484, 0.625, 20.86], [7.368, 2.616, 14.95], [10.096, 9.223, 17.688], [10.18, 4.957, 15.958], [3.369, 5.918, 19.764], [4.944, 3.327, 16.384], [3.221, 9.025, 17.084], [1.181, 5.942, 20.426], [0.282, 8.09, 18.895], [5.7, 6.388, 15.665], [9.717, 4.705, 13.814], [1.296, 8.698, 16.244], [9.647, 8.653, 22.066], [1.349, 8.091, 14.046], [7.485, 3.624, 23.094], [5.42, 2.266, 21.778], [2.086, 5.126, 16.648], [10.057, 1.073, 18.683], [6.495, 0.583, 20.051], [7.868, 8.072, 17.034], [2.599, 2.94, 22.615], [1.56, 1.639, 19.106], [1.052, 6.345, 14.531], [7.307, 1.527, 17.839], [9.353, 1.065, 21.73], [3.137, 7.38, 17.996], [5.508, 1.581, 18.237], [1.752, 8.503, 22.488]]}, "structure_after_r2SCAN": {"cell_angstrom": [10.5, 10.5, 33.0], "elements": "Si Si O O Si O O Si O Si Si Si O O O O Si Si O O O O Si O O O O O Si O Si O O O O O Si O Si O Si O O O O O O O O O Si O Si Si Si Si O Si O O O O O Si Si O O O O O O Si O Hf O Hf O O O O O O O O O Hf O Hf Hf O O O O O O Hf Hf O Hf Hf O O O O O O Hf Hf O Hf Hf Hf O O Hf O Hf O O Hf O Hf O O Hf Hf O Hf O O O O O O Hf O O O O Hf O Hf O O O O U O U O O O O U O O U U O O O O O O O O U U U O U O O O O O O U O O O O O O O U O O O O U O", "tags": "011000010001101000101101010110100101011010111000000101110001111011010101222121111121211212211212111121122221112122212222222212112221112211221111111111111111111111111111111111111111111111111111", "positions_angstrom": [[4.136, 7.156, 6.525], [8.663, 9.405, 13.314], [7.487, 2.486, 11.127], [8.192, 3.64, 8.844], [0.783, 10.255, 6.177], [3.46, 0.611, 9.21], [5.888, 6.121, 8.744], [2.771, 6.585, 10.93], [10.328, 5.417, 8.122], [1.398, 2.364, 6.671], [1.23, 7.497, 6.096], [4.582, 6.557, 14.564], [8.325, 0.416, 13.752], [1.045, 3.868, 6.247], [2.505, 2.797, 10.158], [9.166, 0.664, 9.042], [3.33, 0.616, 7.602], [4.938, 7.411, 9.141], [2.33, 7.242, 12.325], [4.761, 0.127, 7.063], [3.213, 3.956, 18.622], [9.019, 9.264, 11.701], [5.347, 4.935, 7.722], [3.252, 0.845, 11.834], [4.253, 4.158, 8.631], [6.098, 3.988, 12.974], [7.31, 9.97, 7.278], [1.436, 6.552, 9.99], [8.906, 7.763, 11.084], [4.71, 5.647, 6.406], [8.594, 3.388, 10.38], [0.608, 2.029, 8.052], [0.932, 1.259, 5.542], [1.072, 0.616, 10.27], [3.703, 7.352, 8.084], [3.336, 5.068, 11.014], [5.804, 9.42, 7.347], [4.966, 2.955, 10.863], [7.05, 1.235, 14.301], [8.168, 1.87, 6.897], [10.49, 1.488, 9.451], [9.794, 10.191, 6.774], [9.901, 8.768, 14.104], [6.021, 1.441, 12.942], [9.595, 5.521, 21.475], [0.265, 6.257, 5.653], [1.03, 7.616, 7.726], [5.348, 8.243, 6.279], [2.071, 10.156, 7.196], [5.714, 8.797, 8.85], [7.937, 3.423, 7.27], [10.04, 2.693, 10.42], [8.584, 0.428, 7.521], [2.584, 1.193, 10.424], [3.776, 3.791, 10.144], [9.02, 5.427, 12.662], [6.418, 3.913, 7.093], [10.377, 4.962, 6.56], [2.784, 7.264, 5.669], [4.122, 7.426, 10.519], [9.496, 7.542, 9.597], [5.259, 6.855, 13.114], [7.308, 8.532, 13.586], [0.256, 6.779, 8.891], [6.131, 2.78, 11.945], [9.744, 6.809, 12.149], [2.973, 2.084, 6.972], [8.685, 4.74, 11.245], [0.846, 8.879, 5.326], [7.314, 7.33, 11.267], [8.918, 4.305, 6.315], [6.797, 7.206, 12.823], [3.768, -0.263, 27.389], [10.387, 6.735, 25.925], [6.254, 1.485, 25.625], [8.662, 5.023, 23.295], [6.251, 4.984, 25.632], [4.606, 6.795, 23.638], [4.902, -0.147, 23.801], [9.934, 3.248, 23.802], [6.725, 7.54, 19.366], [8.627, 9.395, 19.254], [1.002, 8.483, 25.633], [7.646, 5.931, 13.45], [1.0, 4.986, 25.638], [8.757, 0.97, 19.722], [7.092, 5.031, 21.516], [2.474, 1.486, 27.017], [8.448, 8.524, 23.353], [9.016, 3.234, 27.394], [8.977, 1.49, 25.43], [10.216, 6.55, 23.775], [10.256, -0.286, 23.796], [3.73, 1.492, 25.433], [7.68, -0.15, 23.551], [10.387, 3.235, 25.922], [0.802, 9.928, 22.134], [5.205, 9.523, 18.245], [6.393, 4.317, 14.918], [8.865, 1.451, 23.359], [6.252, 8.484, 25.63], [0.924, 2.901, 19.908], [2.096, 5.388, 22.978], [3.728, 8.483, 25.436], [3.765, 3.234, 27.392], [8.974, 4.984, 25.437], [2.473, 4.984, 27.022], [3.732, 8.598, 23.16], [2.41, -0.184, 23.38], [0.839, 6.502, 22.07], [2.473, 8.483, 27.02], [5.945, 9.226, 20.223], [9.016, -0.263, 27.384], [9.014, 6.735, 27.395], [7.722, 8.483, 27.018], [4.44, 4.508, 21.33], [10.39, -0.265, 25.917], [6.575, 3.234, 27.443], [3.725, 4.984, 25.435], [7.724, 1.486, 27.014], [3.764, 6.734, 27.39], [5.14, -0.265, 25.919], [6.577, -0.263, 27.443], [1.325, 3.233, 27.449], [3.91, 4.948, 23.267], [7.722, 4.983, 27.02], [4.703, 9.408, 13.202], [10.042, 4.42, 19.686], [1.327, -0.264, 27.443], [1.324, 6.737, 27.453], [6.574, 6.735, 27.446], [10.111, 6.62, 16.56], [4.96, 3.236, 23.792], [8.622, 2.986, 20.108], [5.136, 3.234, 25.918], [8.976, 8.481, 25.435], [7.652, 6.704, 23.6], [4.108, 4.991, 14.595], [1.002, 1.487, 25.63], [5.137, 6.733, 25.919], [4.164, 1.408, 18.44], [8.658, 7.612, 20.211], [3.984, 6.97, 20.488], [7.366, 8.525, 21.542], [6.001, 0.563, 15.332], [8.677, 5.904, 19.046], [3.022, 3.611, 15.976], [6.032, 3.08, 19.16], [3.813, 1.404, 23.167], [3.603, -0.138, 16.023], [9.667, 10.151, 16.34], [5.526, 5.489, 18.261], [2.091, 9.897, 18.379], [3.999, 0.429, 13.754], [1.987, 2.026, 17.223], [3.398, 2.117, 14.366], [7.04, 6.429, 17.568], [6.388, 3.332, 21.137], [4.502, 9.356, 21.526], [10.283, 4.106, 17.69], [7.885, 4.962, 16.203], [3.513, 7.652, 15.029], [1.965, 9.806, 13.717], [1.128, 3.382, 15.27], [1.951, 0.565, 20.868], [7.485, 2.668, 14.86], [10.189, 9.03, 17.588], [10.326, 4.916, 15.852], [3.519, 5.509, 19.562], [5.07, 3.249, 16.272], [3.418, 8.839, 17.078], [1.364, 5.609, 20.192], [0.096, 7.887, 19.019], [5.809, 6.462, 15.636], [9.719, 4.547, 13.785], [1.448, 8.561, 16.259], [9.943, 8.317, 21.769], [1.402, 8.046, 14.046], [7.584, 2.976, 22.887], [5.199, 1.801, 21.529], [2.154, 5.176, 16.544], [10.379, 0.66, 18.651], [6.723, 0.573, 19.901], [8.044, 7.919, 17.042], [2.617, 2.727, 22.843], [1.863, 1.387, 19.032], [0.993, 6.269, 14.421], [7.707, 1.398, 17.657], [9.639, 0.722, 21.525], [3.302, 7.204, 17.976], [5.886, 1.345, 17.838], [1.983, 8.177, 22.226]]}, "run_times": ["melt and quench of 2 cells with the learned potential PET-MAD, 64 runs (192 atoms): 3,184 to 7,906 s each on 4 vCPUs (AMD EPYC, Intel Xeon).", "r²SCAN relaxation, 128 runs (192 atoms): 1,016 to 10,690 s each on 16 vCPUs (AMD EPYC, Intel Xeon).", "HSE06 single point, 4 runs (192 atoms): 844 to 1,442 s each on 16 vCPUs (AMD EPYC)."]}